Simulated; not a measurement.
{"formula": "AcRhAsN", "space_group": "P4/nmm", "property": "band gap", "method": {"name": "HSE06, without phonons or spin–orbit coupling", "program": "dft", "known_error": "In our tests HSE06 left no gap in two magnets that are measured to have one of about 1 eV or more."}, "notes": ["The calculation keeps the crystal's symmetry, so it could miss a gap that needs orbitals or charges to order, or atoms to pair.", "Spin–orbit coupling, which is left out, can open a gap in a partly filled 4d or 5d shell.", "An atomic sphere holds only a third to three quarters of a 4d or 5d ion's spin."], "caution": "The crystal's structure or ground state is in some doubt; see the notes after the results.", "values": {"band_gap_eV": 0.0, "sizes_of_the_largest_moments_within_atomic_spheres_μB": {"Rh": 0.2}}, "structure": {"origin_choice": 2, "cell": {"a": 4.079, "c": 8.713}, "sites": [["Ac", "2c", 0.25, 0.25, 0.3388], ["Rh", "2a", 0.75, 0.25, 0], ["As", "2c", 0.25, 0.25, 0.8457], ["N", "2c", 0.25, 0.25, 0.628]], "relaxed_in": "r²SCAN", "starting_structure": "a calculated one from the Alexandria database"}, "ground_state": {"method": "r²SCAN", "program": "dft", "energy_above_hull_meV_per_atom": 0, "band_gap_eV": 0.0, "band_gap_with_spin_orbit_eV": 0.0, "magnetic_order": "ferromagnetic", "kind_of_order_is_decided_in_this_method": false}, "notes_on_the_results": {"notes": ["Neither spin has a gap at the Fermi level in HSE06.", "The remaining notes are on the crystal's structure and ground state.", "The magnetic order is undecided, since the lowest states are too close to rank with confidence. DFT often gives a metal weak moments that the real one lacks, so this one's may not be real."]}, "run_times": {"this_property": ["HSE06 single point with band energies, 2 runs (8 atoms, 147 k-points, bands at 9 k-points, spin-polarised): 59 to 68 s each on 32 vCPUs (Intel Xeon).", "PBEsol+U single point, 2 runs (8 atoms, 16 k-points, spin-polarised): 7 to 12 s each on 4 vCPUs (Intel Xeon).", "PBEsol+U search for the lowest filling of the orbitals (8 atoms, 16 k-points, spin-polarised, light settings): 7 s on 4 vCPUs (Intel Xeon).", "Together these used 69 vCPU-minutes."]}}